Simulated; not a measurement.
{"material": "amorphous As₃₉Te₃₃Se₂₈", "family": "selector and phase-change alloys", "design": {"base": "Se", "second": "Te", "second_percent": 33, "third": "As", "third_percent": 39, "fourth": null, "fourth_percent": 0}, "nominal_atomic_percent": {"As": 39.0, "Se": 28.0, "Te": 33.0}, "method": "One cell of this glass, which learned potentials quenched from the melt and DFT then relaxed. One cell's values scatter about the glass's. The melts were cooled under a load, which was chosen to bring six trial glasses near their measured densities. So fast a quench leaves more disorder than a real glass has, and the composition may really crystallise or unmix. VASP then calculated the cells in r²SCAN+rVV10 at one k-point, without spin. A cell counts as relaxed if no force is over 0.15 eV/Å. A learned potential proposes how the ions follow a strain or a field, and directions in which it slides are pinned. That can leave one cell's modulus a fifth too high. The moduli are Voigt's averages, an upper bound. Neighbours are counted within 0.4 Å of the sum of their covalent radii but not across four-membered rings, and their means are over the atoms. The mean bond length averages each kind of bond's median. The formation energy is from the elements' crystals and molecules, whose runs had their own cutoff and k-meshes, with no correction. The electrons' responses are plain r²SCAN's. The spectrum is of independent electrons on a finer mesh, with the empty bands raised by HSE06's shift. Tauc's line is fitted where α is 100,000 to 400,000 per cm. The index is at 1550 nm, from that spectrum alone. The index leaves out the defects' absorption, below the Tauc gap or under 0.25 eV in r²SCAN. A nearly gapless cell's index can be a fifth from the others'.", "check_against_measurements": {"summary": "Against measurements on chalcogenide films and glasses, this method's mean error, and its root-mean-square error in a change, were: density 3% low and 4% (32 cases, and 1 with no value); Young's modulus 14% low and 20% (32 cases); index 7% high and 11% (18 cases); dielectric constant κ 4% high and 24% (8 cases, and 2 with no value); Tauc gap 22% low and 29% (27 cases). Over amorphous materials of all sorts, they were 1% high and 2% for 50 bond lengths, and 1% high and 13% for 53 coordination numbers. Between like materials the Tauc gap did no better than predicting no change. There were too few cases to judge dielectric constant κ. No formation energy or thermal conductivity was compared.", "properties": {"density": {"bar": "met", "least_change_taken_as_resolved": "10%"}, "Young's modulus": {"bar": "missed, with an error in a change of 20%, against a bar of 13% and 44% for predicting no change", "least_change_taken_as_resolved": "22%"}, "refractive index": {"bar": "missed, with an error in a change of 11%, against a bar of 3.5% and 22% for predicting no change", "least_change_taken_as_resolved": "13%"}, "mean bond length": {"bar": "missed, with an error in a change of 2.7% among films, against a bar of 2% and 22% for predicting no change", "least_change_taken_as_resolved": "4%"}, "mean coordination number": {"bar": "missed, with an error in a change of 13% (15% among films), against a bar of 10% and 69% for predicting no change", "least_change_taken_as_resolved": "17%"}}, "failed": {"Tauc gap, between like materials": "an error in a change of 29%, against a bar of 9% and 24% for predicting no change"}}, "atoms_in_the_cell": {"As": 38, "Se": 27, "Te": 32}, "density_g_per_cm3": 5.006, "youngs_modulus_gpa": 20.002, "mean_coordination": 2.412, "mean_bond_length_angstrom": 2.558, "formation_energy_ev_per_atom": 0.042, "refractive_index": 3.763, "tauc_gap_ev": 0.823, "bulk_modulus_gpa": 16.689, "shear_modulus_gpa": 7.692, "electronic_dielectric_constant": 12.227, "hse06_gap_between_levels_at_gamma_ev": 0.926, "failures": [], "structure_from_the_learned_potential": {"cubic_cell_side_angstrom": 14.36, "positions_angstrom": {"As": [[3.462, 1.613, 7.47], [12.898, 2.006, 7.065], [8.642, 2.737, 5.427], [1.313, 1.991, 4.516], [5.673, 12.579, 0.774], [5.729, 9.31, 2.676], [4.456, 3.093, 1.589], [10.412, 11.894, 4.293], [11.731, 0.052, 1.929], [9.503, 9.616, 1.644], [10.129, 2.346, 14.078], [12.689, 4.295, 9.682], [6.291, 4.234, 11.898], [5.83, 10.525, 10.213], [9.955, 5.84, 6.324], [7.087, 6.254, 4.308], [0.712, 11.271, 11.402], [13.201, 6.527, 0.83], [6.655, 10.588, 6.482], [11.985, 10.926, 8.46], [8.173, 4.31, 7.302], [3.144, 11.637, 11.835], [2.183, 8.955, 5.301], [3.356, 3.147, 5.532], [13.833, 11.012, 4.578], [5.158, 1.92, 4.249], [8.147, 10.573, 14.149], [0.206, 12.243, 0.966], [5.937, 12.78, 9.153], [0.114, 13.47, 8.823], [9.547, 10.399, 8.766], [4.396, 3.668, 10.395], [1.811, 5.423, 2.932], [10.338, 4.988, 9.595], [14.246, 7.992, 9.563], [5.821, 12.913, 3.262], [7.347, 6.152, 10.674], [5.206, 6.818, 13.727]], "Se": [[6.16, 5.135, 6.289], [6.599, 7.932, 12.119], [0.566, 9.115, 3.461], [1.265, 6.304, 0.758], [12.346, 9.315, 10.241], [14.145, 14.348, 6.605], [11.466, 12.007, 2.1], [8.68, 11.889, 7.109], [8.454, 10.665, 3.543], [10.995, 0.099, 13.954], [14.133, 0.081, 1.924], [5.231, 0.428, 0.01], [8.714, 7.655, 5.432], [4.209, 5.316, 2.483], [4.974, 12.205, 7.026], [10.506, 7.057, 8.344], [3.907, 14.31, 3.71], [6.456, 9.115, 8.387], [5.261, 7.828, 4.534], [2.516, 12.209, 0.903], [5.446, 2.536, 8.574], [13.744, 3.302, 5.225], [1.362, 3.101, 2.386], [3.464, 10.03, 10.073], [4.391, 11.019, 3.717], [8.021, 12.906, 0.359], [11.696, 10.0, 5.075]], "Te": [[4.151, 8.952, 0.551], [13.842, 13.037, 12.832], [0.886, 1.109, 10.45], [13.985, 2.876, 13.085], [6.913, 3.968, 1.054], [0.879, 10.664, 6.82], [0.857, 9.09, 12.939], [9.165, 1.639, 9.643], [3.254, 3.198, 13.579], [10.031, 5.637, 0.672], [1.789, 6.658, 6.5], [4.124, 6.22, 9.673], [6.914, 0.851, 5.997], [13.765, 6.04, 11.342], [9.776, 6.293, 11.779], [12.738, 6.721, 3.454], [8.548, 1.923, 1.881], [3.911, 13.809, 10.429], [8.941, 12.051, 10.746], [13.005, 9.186, 0.284], [11.987, 13.277, 9.65], [10.302, 10.6, 12.671], [11.777, 2.322, 11.258], [2.67, 0.438, 14.07], [1.49, 2.975, 8.532], [3.024, 6.42, 12.151], [12.415, 3.305, 0.978], [10.511, 1.009, 6.165], [13.474, 6.866, 7.27], [8.022, 7.458, 1.366], [10.672, 4.787, 3.282], [7.616, 1.949, 11.868]]}}, "structure_relaxed_by_dft": {"cubic_cell_side_angstrom": 14.432, "positions_angstrom": {"As": [[3.598, 1.545, 7.463], [12.963, 2.057, 7.194], [8.705, 2.861, 5.452], [1.312, 1.99, 4.605], [5.738, 12.888, 0.555], [5.924, 9.584, 2.455], [4.513, 3.302, 1.66], [10.494, 12.161, 4.341], [11.691, 0.256, 1.824], [9.733, 9.828, 1.709], [9.968, 2.306, 13.786], [12.91, 4.228, 9.695], [6.288, 3.682, 12.155], [5.799, 10.287, 10.196], [9.982, 5.976, 6.25], [7.269, 6.494, 4.139], [0.622, 11.214, 11.421], [13.442, 6.727, 1.061], [6.684, 10.537, 6.447], [11.886, 10.916, 8.644], [8.153, 4.524, 7.254], [3.099, 11.524, 11.791], [2.332, 9.165, 5.55], [3.336, 3.188, 5.612], [13.997, 11.232, 4.77], [5.198, 2.132, 4.234], [8.264, 10.685, 14.316], [0.242, 12.463, 1.072], [5.935, 12.585, 9.144], [14.361, 13.392, 8.866], [9.415, 10.497, 8.981], [4.34, 3.028, 10.733], [1.841, 5.397, 3.278], [10.55, 4.827, 9.198], [14.292, 8.002, 9.676], [5.849, 13.169, 3.092], [7.187, 5.506, 10.687], [5.49, 6.834, 13.978]], "Se": [[6.225, 5.263, 6.038], [6.696, 7.502, 12.013], [0.681, 9.326, 3.742], [1.434, 6.818, 1.375], [12.29, 9.206, 10.349], [14.033, 14.372, 6.692], [11.593, 12.28, 2.171], [8.653, 11.877, 7.182], [8.582, 10.865, 3.554], [10.975, 0.094, 13.906], [14.098, 0.298, 1.74], [5.285, 0.731, 14.366], [8.837, 7.864, 5.385], [4.228, 5.469, 2.651], [4.952, 12.078, 7.0], [10.683, 7.111, 8.269], [3.978, 0.125, 3.695], [6.437, 8.974, 8.298], [5.412, 8.093, 4.274], [2.578, 12.846, 1.114], [5.451, 2.63, 8.626], [13.832, 3.307, 5.308], [1.353, 3.143, 2.499], [3.402, 9.846, 10.11], [4.43, 11.251, 3.468], [8.112, 13.094, 0.215], [11.805, 10.278, 5.115]], "Te": [[4.391, 9.086, 0.33], [13.955, 12.994, 12.968], [0.819, 0.916, 10.48], [14.015, 2.803, 13.039], [6.99, 4.181, 1.244], [0.879, 10.755, 7.04], [0.816, 9.101, 13.018], [9.181, 1.583, 9.32], [2.796, 3.452, 13.873], [10.292, 5.773, 0.621], [2.002, 6.86, 6.777], [3.834, 5.588, 10.228], [6.915, 1.029, 6.012], [13.79, 6.044, 11.43], [9.693, 5.415, 11.562], [12.825, 6.817, 3.624], [8.299, 1.778, 1.518], [3.867, 13.658, 10.317], [8.829, 12.208, 10.926], [13.087, 9.319, 0.342], [11.929, 13.245, 9.857], [10.278, 10.609, 12.666], [11.877, 2.244, 11.191], [2.762, 0.431, 13.825], [1.554, 2.769, 8.623], [3.081, 6.259, 12.786], [12.324, 3.446, 0.766], [10.528, 1.136, 6.391], [13.698, 6.862, 7.351], [8.232, 7.711, 1.357], [10.68, 4.979, 3.23], [7.837, 1.568, 11.791]]}}, "run_times": ["melt and quench on a learned NEP in LAMMPS, and an anneal on PET-MAD-S 1.6, 6 runs (97 to 103 atoms): 663 to 1,206 s each on 4 vCPUs (AMD EPYC, Intel Xeon).", "r²SCAN+rVV10 relaxation in VASP, 6 runs (97 to 103 atoms): 473 to 1,652 s each on 16 vCPUs (AMD EPYC, Intel Xeon).", "r²SCAN response to a field in VASP (97 atoms): 2,195 s on 16 vCPUs (AMD EPYC).", "r²SCAN+rVV10 force constants in VASP (97 atoms): 435 s on 16 vCPUs (AMD EPYC).", "r²SCAN+rVV10 elastic constants in VASP, 6 runs (97 to 103 atoms): 572 to 1,318 s each on 16 vCPUs (AMD EPYC, Intel Xeon).", "HSE06 levels in VASP, 4 runs (97 to 103 atoms): 154 to 352 s each on 16 vCPUs (AMD EPYC, Intel Xeon).", "r²SCAN optical spectrum in VASP, 4 runs (97 to 103 atoms): 386 to 902 s each on 16 vCPUs (AMD EPYC, Intel Xeon).", "r²SCAN response to a field in VASP, with no result, 3 runs: 59 to 126 s each on 16 vCPUs (AMD EPYC, Intel Xeon)."]}